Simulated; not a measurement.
{"formula": "Pd3Zn5", "space_group": "Fmmm", "property": "electric field gradients and quadrupole couplings", "method": {"name": "r²SCAN", "program": "our DFT code", "known_error": "In our tests on 74 crystals, 83 quadrupole couplings of various elements lay typically 10% from the measured ones, and within 25% four times in five, though small ones can be far off."}, "notes": ["The gradients are for atoms at rest. Vzz is the tensor's principal value of largest size. A coupling is the size of eQVzz/h, for the isotope's tabulated quadrupole moment Q (Stone, IAEA, INDC(NDS)-0833, 2021). A site's number counts its element's sites in the structure's order."], "caution": "Some of these results are doubtful; see the notes after them.", "structure": {"cell": {"a": 5.585, "b": 7.29, "c": 10.978}, "sites": [["Pd", "4a", 0, 0, 0], ["Pd", "8i", 0, 0, 0.2573], ["Zn", "4b", 0, 0, 0.5], ["Zn", "16j", 0.25, 0.25, 0.1261]], "relaxed_in": "r²SCAN", "starting_structure": "a calculated one from the Alexandria database"}, "values": {"sites": {"Pd1": {"Vzz_1e21_V_per_m2": -2.93, "asymmetry": 0.63, "isotope": "105Pd", "quadrupole_coupling_size_MHz": 46.7, "highest_NQR_line_MHz": 13.1}, "Pd2": {"Vzz_1e21_V_per_m2": 5.3, "asymmetry": 0.77, "isotope": "105Pd", "quadrupole_coupling_size_MHz": 84.6, "highest_NQR_line_MHz": 23.3}, "Zn1": {"Vzz_1e21_V_per_m2": 4.08, "asymmetry": 0.86, "Vzz_axis": "along b", "isotope": "67Zn", "quadrupole_coupling_size_MHz": 12.0, "highest_NQR_line_MHz": 3.26}, "Zn2": {"Vzz_1e21_V_per_m2": -2.13, "asymmetry": 0.04, "Vzz_axis": "at 55° to its shortest bond (to Pd)", "isotope": "67Zn", "quadrupole_coupling_size_MHz": 6.27, "highest_NQR_line_MHz": 1.88}}}, "ground_state": {"method": "r²SCAN", "program": "our DFT code", "energy_above_hull_meV_per_atom": 36, "magnetic_order": "none"}, "notes_on_the_results": {"notes": ["The gradient at Pd1 and Pd2 is what is left of large parts that cancel. In our repeats of gradients over 0.3 × 10²¹ V/m² that passed our other checks, our DFT code's and VASP's sizes differed by over a quarter at 3 of 36 sites of Pd and 12 of 55 of Pt.", "At Pd1 and Pd2, a coarser mesh of k-points may change the gradient by up to a quarter, or by 0.04 × 10²¹ V/m² where it is small.", "Where the asymmetry is near 1, Vzz's sign and axis say little.", "The remaining notes are on the crystal's structure and ground state.", "Another structure of this formula, one from Alexandria in space group Cmmm, lies 17 meV per atom below the crystal."]}, "run_times": {"this_property": ["Our DFT code, r²SCAN single point with electric field gradients, 2 runs (8 atoms): 14 s (1,620 k-points) and 19 s (3,888 k-points) on 16 vCPUs (AMD EPYC)."]}}